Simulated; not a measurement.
{"formula": "Ca2MgZn4Ge3", "space_group": "P-4m2", "property": "electric field gradients and quadrupole couplings", "method": {"name": "r²SCAN", "program": "dft", "known_error": "In our tests on 74 crystals, 83 quadrupole couplings of various elements lay typically 10% from the measured ones, and within 25% four times in five, though small ones can be far off."}, "notes": ["The gradients are for atoms at rest. Vzz is the tensor's principal value of largest size. A coupling is the size of eQVzz/h, for the isotope's tabulated quadrupole moment Q (Stone, IAEA, INDC(NDS)-0833, 2021). A site's number counts its element's sites in the structure's order."], "caution": "Some of these results are doubtful; see the notes after them.", "values": {"sites": {"Ca": {"Vzz_1e21_V_per_m2": -1.31, "asymmetry": 0.87, "isotope": "43Ca", "quadrupole_coupling_size_MHz": 1.3, "highest_NQR_line_MHz": 0.255}, "Mg": {"Vzz_1e21_V_per_m2": -1.66, "asymmetry": 0.0, "isotope": "25Mg", "quadrupole_coupling_size_MHz": 8.0, "highest_NQR_line_MHz": 2.4}, "Zn1": {"Vzz_1e21_V_per_m2": -2.09, "asymmetry": 0.0, "Vzz_axis": "along c", "isotope": "67Zn", "quadrupole_coupling_size_MHz": 6.17, "highest_NQR_line_MHz": 1.85}, "Zn2": {"Vzz_1e21_V_per_m2": -2.69, "asymmetry": 0.0, "Vzz_axis": "along c", "isotope": "67Zn", "quadrupole_coupling_size_MHz": 7.92, "highest_NQR_line_MHz": 2.38}, "Zn3": {"Vzz_1e21_V_per_m2": -2.27, "asymmetry": 0.62, "Vzz_axis": "along c (towards a neighbouring Ge)", "isotope": "67Zn", "quadrupole_coupling_size_MHz": 6.7, "highest_NQR_line_MHz": 1.89}, "Ge1": {"Vzz_1e21_V_per_m2": 0.87, "asymmetry": 0.0, "isotope": "73Ge", "quadrupole_coupling_size_MHz": 4.1, "highest_NQR_line_MHz": 0.684}, "Ge2": {"Vzz_1e21_V_per_m2": 1.89, "asymmetry": 0.24, "isotope": "73Ge", "quadrupole_coupling_size_MHz": 8.93, "highest_NQR_line_MHz": 1.48}}}, "structure": {"cell": {"a": 4.171, "c": 11.083}, "sites": [["Ca", "2g", 0, 0.5, 0.2636], ["Mg", "1a", 0, 0, 0], ["Zn", "1c", 0.5, 0.5, 0.5], ["Zn", "1d", 0, 0, 0.5], ["Zn", "2g", 0, 0.5, 0.8552], ["Ge", "1b", 0.5, 0.5, 0], ["Ge", "2g", 0, 0.5, 0.6352]], "relaxed_in": "r²SCAN", "starting_structure": "a calculated one from the Alexandria database"}, "ground_state": {"method": "r²SCAN", "program": "dft", "energy_above_hull_meV_per_atom": 54, "magnetic_order": "none"}, "notes_on_the_results": {"notes": ["At Ca, Mg, Ge1 and Ge2, a coarser mesh of k-points may change the gradient by up to a quarter, or by 0.04 × 10²¹ V/m² where it is small.", "Where the asymmetry is near 1, Vzz's sign and axis say little."]}, "run_times": {"this_property": ["r²SCAN single point with electric field gradients (10 atoms, 1,960 k-points): 23 s on 16 vCPUs (AMD EPYC).", "r²SCAN single point with electric field gradients (10 atoms, 968 k-points): 43 s on 4 vCPUs (AMD EPYC).", "Together these used 9.0 vCPU-minutes."]}}